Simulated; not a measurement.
{"formula": "CsSi", "space_group": "I4_1/acd", "property": "band gap", "method": {"name": "HSE06, without phonons or spin–orbit coupling, but for the values that name the coupling", "program": "dft", "known_error": "In our tests on 150 semiconductors to which it gave 1 to 4 eV, HSE06 missed the measured gap by 0.3 eV on average, and was up to about 1 eV too narrow in ionic ones."}, "notes": ["Coordinates of k are in the reciprocal axes of the conventional cell.", "The remaining notes are on the crystal's structure and ground state.", "A real form can lie above another if it is made at high pressure or temperature. DFT can also misrank two forms, as r²SCAN puts rutile above anatase, and hcp Co above bcc."], "caution": "The crystal's structure or ground state is in some doubt; see the notes after the results.", "structure": {"origin_choice": 2, "cell": {"a": 11.415, "c": 18.572}, "sites": [["Cs", "16e", 0.141, 0, 0.25], ["Cs", "16f", 0.1203, 0.3703, 0.125], ["Si", "32g", 0.0564, 0.1601, 0.4207]], "relaxed_in": "r²SCAN", "starting_structure": "a calculated one from the Materials Project"}, "values": {"band_gap_eV": 1.75, "gap_type": "indirect, but nearly direct", "valence_top_at": "Γ", "conduction_bottom_at": "zone-boundary point k = (0, 0, 1)", "least_direct_gap_eV": 1.77, "least_direct_gap_at": "Γ", "band_gap_with_spin_orbit_eV": 1.75}, "ground_state": {"method": "r²SCAN", "program": "dft", "energy_above_hull_meV_per_atom": 13, "band_gap_eV": 1.42, "magnetic_order": "none"}, "notes_on_the_results": {"notes": ["Spin–orbit coupling doesn't change the gap in r²SCAN on this structure, and so is taken not to change HSE06's.", "The remaining notes are on the crystal's structure and ground state.", "The crystal lies 13 meV per atom above another structure of this formula, a measured one (COD 8102923) in space group P-43n."]}, "run_times": {"this_property": ["HSE06 single point with band energies (32 atoms, 9 k-points, bands at 6 k-points): 35 s on 32 vCPUs (AMD EPYC).", "r²SCAN+SOC single point with band energies (32 atoms, 2×2×2 k-mesh, with a search for the band edges over many further k-points): 31 s on 16 vCPUs (AMD EPYC).", "Together these used 27 vCPU-minutes.", "Of these, the runs added for a study of the band edges with spin–orbit coupling (methods run: r²SCAN+SOC) used 8.3 vCPU-minutes.", "A calculation may also rest on runs that weren't added for it."]}}